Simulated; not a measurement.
{"formula": "CaRu2O6", "space_group": "P-31m", "property": "Bader charges", "method": {"name": "r²SCAN, with Bader's analysis of the density", "program": "our DFT code", "known_error": "In our tests on over 100 crystals, our DFT code's and VASP's mean charges of an element differed by 0.01 e in the median, and by about 0.3 e at most, in perchlorates, where our DFT code's match a calculation with all the electrons."}, "notes": ["A Bader charge is not an oxidation state: in a salt it's usually smaller, and in an alloy it also counts how the atoms share the space.", "Our own script averages the atoms' charges, and gives any maximum of the density on a bond between two like atoms of a non-metal or metalloid to those atoms.", "The remaining notes are on the crystal's structure and ground state.", "r²SCAN can choose the wrong magnetic order, or give one to a crystal that really has none."], "caution": "The crystal's structure or ground state is in some doubt; see the notes after the results.", "values": {"mean_charges_e": {"Ca": 1.67, "Ru": 2.13, "O": -0.99}, "mean_basin_volumes_Å3": {"Ca": 12.4, "Ru": 9.9, "O": 13.6}}, "structure": {"cell": {"a": 5.176, "c": 4.905}, "sites": [["Ca", "1a", 0, 0, 0], ["Ru", "2d", "1/3", "2/3", 0.5], ["O", "6k", 0.3714, 0, 0.2868]], "relaxed_in": "r²SCAN", "starting_structure": "a calculated one from the Alexandria database"}, "ground_state": {"method": "r²SCAN", "program": "our DFT code", "energy_above_hull_meV_per_atom": 0, "magnetic_order": "antiferromagnetic"}, "notes_on_the_results": {"notes": ["The remaining notes are on the crystal's structure and ground state.", "Without a U, the gap in r²SCAN of a compound with moments on an open d shell can be several times too narrow.", "The ground state leaves out spin–orbit coupling, which is strong on Ru, and can change or remove the moments, and with them the order and any gap."]}, "run_times": {"this_property": ["Our DFT code, r²SCAN single point with Bader charges (18 atoms, 196 k-points, spin-polarised): 11 s on 16 vCPUs (AMD EPYC)."]}}